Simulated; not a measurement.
{"formula": "Mn2SiB2", "space_group": "Cmmm", "property": "relaxed structure and formation energy", "method": {"name": "r²SCAN", "program": "dft", "known_error": "On magnetic metals in our tests, it missed measured formation enthalpies by 0.08 eV per atom and volumes by 2% on average. Its competing phases and elements may have used one too. Put on one zero, their energies agreed within 0.13 meV per atom in nine of ten, but about one magnetic run in fifty ended in another state."}, "notes": ["A learned potential took the relaxation's first steps, and DFT finished it. No distortion of lower symmetry was looked for, except any that an order of spins or orbitals brings, so the crystal may be unstable against one.", "The hull is built from a list of measured and predicted phases of these elements, in the same method. Most of those were relaxed by a learned potential and then loosely by DFT, which in a few left the potential's cell as it was.", "In our tests the cohesive energies of 22 transition metals missed by 0.4 eV per atom on average, and a compound carries its elements' errors in proportion.", "The states at the Fermi level are averaged over about 0.1 eV.", "Our list of phases has no other structure of this formula, so none was compared.", "r²SCAN can give a metal moments that are too large, or that the real one lacks, and can choose the wrong order."], "structure": {"cell": {"a": 2.98, "b": 10.294, "c": 2.963}, "sites": [["Mn", "4i", 0, 0.1357, 0], ["Si", "2c", 0.5, 0, 0.5], ["B", "4j", 0, 0.295, 0.5]], "relaxed_in": "r²SCAN", "before_relaxation": {"source": "a calculated one from the Open Quantum Materials Database", "space_group": "Cmmm", "cell": {"a": 2.987, "b": 10.45, "c": 2.752}, "sites": [["Mn", "4i", 0, 0.135, 0], ["Si", "2c", 0.5, 0, 0.5], ["B", "4j", 0, 0.2938, 0.5]]}}, "values": {"formation_energy_eV_per_atom": -0.297, "energy_above_hull_meV_per_atom": 77, "cohesive_energy_eV_per_atom": 5.0, "band_gap_eV": 0.0, "states_at_fermi_level_per_eV_per_atom": 0.17, "unenhanced_sommerfeld_coefficient_mJ_per_K2_per_mol_of_atoms": 0.39, "density_g_per_cm3": 5.83, "volume_Å3_per_atom": 9.09, "magnetic_order": "antiferromagnetic", "kind_of_order_is_decided_in_this_method": true, "net_moment_μB_per_formula_unit": 0.0, "dimensions_of_bonding": 3, "is_polar": false, "nearest_neighbours_Å": {"B–B": 1.75, "Si–B": 2.11, "Mn–B": 2.21}, "neighbours": {"Mn": "6 B (2 at 2.21 and 4 at 2.22 Å), 4 Si at 2.52 Å and 7 Mn (3 at 2.79, 2 at 2.96 and 2 at 2.98 Å)", "Si": "2 B at 2.11 Å (180° apart) and 8 Mn at 2.52 Å", "B": "2 B at 1.75 Å (116° apart), 1 Si at 2.11 Å and 6 Mn (2 at 2.21 and 4 at 2.22 Å)"}, "shortest_distances_of_other_pairs_Å": {"Si–Si": 2.96}, "lowest_mixture_of_other_formulas": [{"formula": "MnB", "space_group": "Pnma", "share_of_atoms": 0.8, "formation_energy_eV_per_atom": -0.468, "structure_is_from": "the Materials Project"}, {"formula": "Si", "share_of_atoms": 0.2}], "energy_above_that_mixture_meV_per_atom": 77}, "notes_on_the_results": {"notes": ["The formation energy is relative to antiferromagnetic δ-Mn (lower in r²SCAN than its usual form), diamond Si and α-rhombohedral B.", "Its electrons could fill whole bands, but these overlap the next by at least 0.85 eV."]}, "run_times": {"relaxation_and_ground_state": ["The learned potential PET-OMat, first guess at the structure, which DFT may not use (5 atoms): 6 s on 4 vCPUs (Intel Xeon).", "r²SCAN single point, 38 runs: from 4 s (5 atoms, 1,080 k-points, light settings) to 32 s (5 atoms, 1,120 k-points, spin-polarised, light settings) on 4 vCPUs, summing to 7.5 min.", "r²SCAN single point, 2 runs (10 atoms, spin-polarised, light settings): 4 s (594 k-points) and 7 s (560 k-points) on 16 vCPUs.", "r²SCAN relaxation, 4 runs (spin-polarised): from 15 s (5 atoms, 800 k-points, 7 steps) to 18 s (10 atoms, 400 k-points, 9 steps) on 4 vCPUs (AMD EPYC), summing to 66 s.", "r²SCAN relaxation, 3 runs (10 atoms, spin-polarised): from 3 s (384 k-points, 4 steps) to 4 s (432 k-points, 8 steps) on one H100 GPU, summing to 12 s.", "r²SCAN single point with band energies (10 atoms, 1,120 k-points, bands at 404 k-points, spin-polarised): 69 s on 4 vCPUs (Intel Xeon Platinum 8259CL).", "Together these used 42 vCPU-minutes and 12 s of an H100."]}}